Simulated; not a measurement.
{"material": "amorphous SiO₂/largely crystalline HfO₂ with an oxide layer of 50% Tb and 50% Zr", "family": "dipole layers between amorphous silica and largely crystalline hafnia", "design": {"dopant": "Zr", "codopant": "Tb", "share": 50}, "added_cations_1e14_per_cm2": {"Tb": 3.63, "Zr": 3.63}, "method": "Learned potentials made this structure. NEP89 quenched the two films, and PET-MAD relaxed them, and then, with every mass set to 25 u, melted the middle of the stack at 5000 K, held it at 3200 K for 4.5 ps, cooled it to 1400 K in 9 ps and then to 100 K, and relaxed it. r²SCAN in our DFT code at 500 eV (PAW, Γ point, dipole correction) then relaxed it for up to 12 steps, towards 0.12 eV/Å. Atoms tagged 0 stayed where the potentials put them, and those tagged 2 moved as one body. The undoped stacks' and crystalline oxides' values were calculated beforehand in our DFT code, with the same PAW files. A threshold shift is the vacuum step of a blank, which is the same stack with a layer of HfO₂, less this stack's. The learned potential is poor for open 4f shells, so it melted Y in place of Tb, and only the DFT relaxation tells the two apart. There Tb is trivalent, with its 4f electrons held in the core, so their levels are left out of the gap.", "check_against_measurements": "This method missed its check: for six elements, differences between mean shifts were 0.32 V off, where 0.25 was allowed and predicting no change gives 0.44. That supports a large change's direction, and not its size. The other quantities are unchecked. No measured shift was compared for Tb. No measured shift was compared for Zr.", "limits": "There is no silicon channel, gate metal or fixed charge, and the layer was put at the interface by hand. The potentials have no explicit long-range electrostatics. PET-MAD's energies favour large dipoles more than r²SCAN's do, so it probably exaggerates differences between layers. The slab's free faces can set its gap. The melt's height is fixed by an assumed volume for each oxide, which the added thickness mostly repeats.", "note": "This is one small glass. Its step scatters from glass to glass by 0.6 to 1.2 V, depending on the layer, so only the mean of many is a prediction. A state's shares are as our DFT code divides it among the atoms, and another division would give other shares.", "caution": "Some of these results are doubtful; see the notes after them.", "zero_of_the_shifts": "The blank only adds HfO₂ to HfO₂, which should shift nothing, yet its vacuum step lies 0.26 ± 0.05 V from that of the stack with no layer, for an unknown cause. So the zero of these shifts is unsure by about that much, and those from the blank were mostly more negative than the measured ones.", "threshold_shift_of_all_cells_V": {"mean": -0.348, "standard_error": 0.06, "cells": 125, "mean_from_the_stack_with_no_layer": -0.085}, "r2SCAN": {"vacuum_step_hafnia_less_silica_eV": -0.72, "slab_gap_eV": 3.876, "highest_filled_state_shares": {"O": 0.96, "Si": 0.0, "Hf": 0.04, "Tb": 0.0, "Zr": 0.0}, "lowest_empty_state_shares": {"O": 0.45, "Si": 0.0, "Hf": 0.45, "Tb": 0.03, "Zr": 0.06}, "threshold_shift_V": -0.976, "largest_force_left_eV_per_angstrom": 0.217, "dopants": {"Tb": {"effective_coordination_number": 5.36, "oxygen_bond_angstrom": 2.322, "share_of_its_oxygens_on_Si": 0.43, "share_of_its_oxygens_on_Hf": 0.52}, "Zr": {"effective_coordination_number": 5.34, "oxygen_bond_angstrom": 2.09, "share_of_its_oxygens_on_Si": 0.39, "share_of_its_oxygens_on_Hf": 0.5}}, "Si_O_Si_bridges": 44, "oxygens_on_one_Si": 9, "O_O_bonds": 0}, "structure_from_the_learned_potentials": {"cell_angstrom": [10.5, 10.5, 29.0], "elements": "O O O O O Si Si O O O O O O O Si O O Si O O O Si Si Si Si O O Si O O O Si O Si O O O O O O O Si O O O Si O Si O O Si Si O O Si O Si O O Si Si O O O Si O Si O O Si O Si O O O O Hf Hf O Hf Hf O O O O O O O O Hf O O Hf Hf O Hf O Hf Hf O O O Hf O Hf Hf O Hf O Hf O O O O Hf O Hf Hf O Hf O Hf O Hf O O O O O O O O O O O O O O O Hf Hf Hf O O O O O Tb Zr O O O O Tb Zr O Tb O O Zr Zr O O O O Tb", "tags": "0001000011000001111000010111010011111001001001101011111011010011100111102112122122111112222121222111112112221121221212221112111222121122212121121111111111111111111111", "positions_angstrom": [[8.595, 2.858, 5.108], [7.49, 2.323, 7.418], [4.572, 2.184, 7.702], [7.958, 5.609, 10.503], [8.938, 7.068, 8.359], [7.246, 3.088, 6.009], [4.482, 1.883, 6.113], [7.182, 4.684, 6.292], [1.373, 6.874, 12.033], [4.986, 10.396, 9.103], [0.291, 10.341, 7.772], [3.583, 8.041, 5.656], [9.866, 8.601, 6.066], [5.073, 6.066, 6.22], [10.054, 2.414, 5.71], [0.262, 7.378, 14.478], [3.762, 1.241, 12.128], [4.638, 1.483, 9.133], [7.97, 3.452, 11.897], [5.875, 2.416, 5.429], [7.478, 7.368, 6.258], [3.532, 6.531, 6.26], [8.811, 2.454, 8.34], [3.756, 4.76, 11.256], [6.568, 6.095, 6.795], [8.977, 3.662, 9.368], [3.085, 1.675, 9.672], [5.301, 1.848, 11.852], [2.935, 6.519, 7.781], [3.596, 4.883, 9.656], [10.207, 0.818, 5.372], [3.209, 9.513, 6.244], [4.747, 3.61, 11.772], [10.366, 0.001, 11.651], [1.13, 1.002, 11.413], [6.091, 2.443, 13.187], [8.922, 1.126, 9.22], [2.65, 5.409, 5.446], [6.499, 6.269, 8.416], [5.66, 2.058, 10.232], [4.184, 0.282, 5.868], [2.167, 3.931, 5.987], [1.121, 5.72, 9.66], [8.343, 9.506, 7.885], [10.048, 2.59, 7.32], [7.684, 6.752, 9.406], [6.133, 0.333, 11.997], [9.527, 10.202, 8.782], [0.439, 9.306, 12.703], [0.786, 3.398, 5.284], [8.797, 4.277, 10.835], [2.67, 0.857, 10.999], [9.986, 9.67, 10.273], [4.328, 7.906, 10.023], [1.059, 5.428, 11.263], [2.064, 4.099, 7.622], [3.867, 9.233, 9.307], [2.24, 4.467, 11.773], [1.741, 9.798, 5.648], [0.217, 7.667, 12.907], [8.673, 8.107, 7.09], [3.147, 9.31, 7.846], [9.381, 7.239, 12.135], [7.026, 6.499, 13.071], [7.792, 7.535, 12.075], [3.262, 2.797, 5.583], [2.335, 5.307, 8.692], [7.335, 7.902, 10.54], [7.72, 8.909, 13.0], [6.549, 10.031, 13.308], [9.264, 0.88, 12.399], [0.245, 10.005, 6.182], [3.917, 2.738, 23.825], [5.15, 2.742, 20.201], [4.656, 8.385, 17.91], [1.475, 2.738, 23.886], [2.578, 8.448, 18.156], [2.625, 4.487, 23.46], [9.125, 7.987, 21.872], [4.086, 5.126, 16.355], [0.036, 6.236, 22.362], [9.166, 9.742, 23.822], [7.622, 4.339, 19.294], [4.979, 5.771, 19.872], [4.572, 4.408, 14.629], [2.581, 2.278, 19.74], [5.385, 6.821, 15.578], [9.165, 2.742, 23.824], [6.724, 2.739, 23.879], [2.624, 0.987, 23.459], [6.405, 0.99, 22.061], [7.502, 4.049, 14.485], [7.871, 4.489, 23.453], [3.389, 4.208, 19.792], [1.475, 9.736, 23.884], [0.038, 2.739, 22.356], [9.127, 0.995, 21.868], [6.167, 3.023, 18.366], [4.154, 0.898, 19.79], [7.483, 7.756, 19.052], [7.603, 2.43, 17.159], [2.67, 9.519, 16.577], [2.624, 7.986, 23.462], [2.573, 10.185, 19.277], [10.15, 4.524, 19.578], [5.286, 6.24, 22.352], [6.4, 4.49, 22.062], [7.871, 7.988, 23.454], [6.216, 4.862, 17.19], [0.911, 1.072, 19.438], [3.877, 0.99, 21.874], [5.336, 9.805, 20.227], [6.724, 6.24, 23.877], [3.918, 9.742, 23.831], [9.531, 8.29, 19.401], [3.876, 7.993, 21.875], [6.621, 5.954, 18.846], [7.874, 0.99, 23.451], [1.153, 0.988, 22.07], [0.04, 9.737, 22.355], [9.982, 6.444, 20.124], [8.464, 4.156, 16.218], [4.213, 3.775, 17.972], [5.287, 2.739, 22.353], [10.45, 2.663, 20.228], [0.553, 7.942, 18.072], [8.314, 10.044, 18.296], [1.151, 4.49, 22.074], [1.477, 6.237, 23.892], [3.92, 6.24, 23.828], [0.516, 1.415, 17.575], [6.725, 9.74, 23.88], [10.495, 9.838, 20.167], [6.566, 9.326, 16.367], [9.122, 4.495, 21.869], [3.873, 4.493, 21.872], [9.166, 6.238, 23.833], [8.592, 6.204, 16.424], [1.153, 7.983, 22.073], [4.345, 8.484, 15.632], [5.286, 9.74, 22.356], [6.33, 9.463, 18.472], [1.465, 1.309, 14.809], [6.402, 7.99, 22.063], [5.324, 9.105, 13.842], [7.237, 0.499, 14.435], [4.42, 5.987, 12.106], [7.584, 7.62, 15.211], [0.824, 2.693, 15.945], [2.908, 8.446, 14.195], [2.893, 6.823, 16.732], [9.229, 2.011, 15.311], [10.048, 4.284, 17.657], [3.781, 8.084, 12.175], [5.915, 4.6, 13.269], [2.184, 4.279, 16.184], [1.11, 9.717, 14.999], [10.223, 4.318, 15.163], [9.426, 9.507, 15.645], [8.272, 0.359, 16.364], [8.172, 2.186, 13.519], [5.527, 0.982, 18.246], [2.868, 9.758, 10.61], [1.657, 4.963, 19.352], [10.187, 4.686, 11.563], [0.641, 5.992, 16.292]]}, "structure_after_r2SCAN": {"cell_angstrom": [10.5, 10.5, 29.0], "elements": "O O O O O Si Si O O O O O O O Si O O Si O O O Si Si Si Si O O Si O O O Si O Si O O O O O O O Si O O O Si O Si O O Si Si O O Si O Si O O Si Si O O O Si O Si O O Si O Si O O O O Hf Hf O Hf Hf O O O O O O O O Hf O O Hf Hf O Hf O Hf Hf O O O Hf O Hf Hf O Hf O Hf O O O O Hf O Hf Hf O Hf O Hf O Hf O O O O O O O O O O O O O O O Hf Hf Hf O O O O O Tb Zr O O O O Tb Zr O Tb O O Zr Zr O O O O Tb", "tags": "0001000011000001111000010111010011111001001001101011111011010011100111102112122122111112222121222111112112221121221212221112111222121122212121121111111111111111111111", "positions_angstrom": [[8.595, 2.858, 5.108], [7.49, 2.323, 7.418], [4.572, 2.184, 7.702], [7.942, 5.631, 10.5], [8.938, 7.068, 8.359], [7.246, 3.088, 6.009], [4.482, 1.883, 6.113], [7.182, 4.684, 6.292], [1.306, 6.863, 12.016], [4.976, 10.383, 9.089], [0.291, 10.341, 7.772], [3.583, 8.041, 5.656], [9.866, 8.601, 6.066], [5.073, 6.066, 6.22], [10.054, 2.414, 5.71], [0.116, 7.348, 14.451], [3.618, 1.305, 12.108], [4.601, 1.46, 9.119], [7.889, 3.452, 11.84], [5.875, 2.416, 5.429], [7.478, 7.368, 6.258], [3.532, 6.531, 6.26], [8.811, 2.454, 8.34], [3.707, 4.758, 11.246], [6.568, 6.095, 6.795], [8.948, 3.682, 9.344], [3.033, 1.637, 9.617], [5.182, 1.828, 11.827], [2.935, 6.519, 7.781], [3.575, 4.864, 9.648], [10.207, 0.818, 5.372], [3.209, 9.513, 6.244], [4.693, 3.599, 11.725], [10.303, -0.033, 11.624], [1.039, 0.982, 11.33], [6.025, 2.402, 13.119], [8.942, 1.132, 9.226], [2.65, 5.409, 5.446], [6.499, 6.269, 8.416], [5.604, 2.034, 10.228], [4.184, 0.282, 5.868], [2.167, 3.931, 5.987], [1.099, 5.709, 9.641], [8.343, 9.506, 7.885], [10.048, 2.59, 7.32], [7.677, 6.764, 9.393], [5.889, 0.243, 11.973], [9.527, 10.202, 8.782], [0.372, 9.289, 12.684], [0.786, 3.398, 5.284], [8.755, 4.28, 10.815], [2.587, 0.849, 10.954], [9.949, 9.617, 10.252], [4.309, 7.888, 10.0], [1.012, 5.42, 11.244], [2.064, 4.099, 7.622], [3.858, 9.222, 9.305], [2.195, 4.468, 11.764], [1.741, 9.798, 5.648], [0.143, 7.653, 12.882], [8.673, 8.107, 7.09], [3.147, 9.31, 7.846], [9.316, 7.239, 12.09], [6.964, 6.504, 13.031], [7.732, 7.534, 12.026], [3.262, 2.797, 5.583], [2.335, 5.307, 8.692], [7.295, 7.92, 10.492], [7.631, 8.917, 12.914], [6.42, 9.975, 13.262], [9.162, 0.834, 12.327], [0.245, 10.005, 6.182], [3.757, 2.746, 23.595], [4.996, 2.724, 19.984], [4.497, 8.367, 17.846], [1.315, 2.746, 23.656], [2.429, 8.377, 18.096], [2.464, 4.495, 23.23], [8.965, 7.995, 21.641], [3.97, 5.023, 16.214], [-0.124, 6.244, 22.131], [9.005, 9.75, 23.592], [7.654, 4.447, 18.908], [4.862, 5.565, 19.202], [4.498, 4.437, 14.461], [2.392, 2.262, 19.541], [5.352, 6.781, 15.705], [9.005, 2.75, 23.594], [6.563, 2.747, 23.649], [2.464, 0.995, 23.229], [6.244, 0.998, 21.831], [7.438, 3.999, 14.396], [7.71, 4.497, 23.223], [3.222, 4.196, 19.505], [1.315, 9.744, 23.654], [-0.122, 2.747, 22.126], [8.967, 1.003, 21.638], [5.938, 2.911, 18.162], [3.94, 0.888, 19.572], [7.317, 7.712, 18.912], [7.513, 2.289, 17.114], [2.559, 9.467, 16.527], [2.464, 7.994, 23.232], [2.376, 10.154, 19.134], [9.904, 4.506, 19.382], [5.126, 6.248, 22.121], [6.24, 4.498, 21.832], [7.711, 7.996, 23.224], [6.067, 4.504, 16.831], [0.73, 1.052, 19.238], [3.717, 0.998, 21.644], [5.15, 9.828, 20.054], [6.564, 6.248, 23.647], [3.757, 9.75, 23.601], [9.359, 8.259, 19.249], [3.716, 8.001, 21.644], [6.592, 5.941, 18.245], [7.714, 0.998, 23.221], [0.992, 0.996, 21.84], [-0.12, 9.745, 22.125], [9.888, 6.428, 19.937], [8.295, 4.034, 16.186], [3.982, 3.542, 17.698], [5.126, 2.747, 22.122], [10.277, 2.663, 19.996], [0.407, 7.909, 17.894], [8.165, 10.017, 18.219], [0.99, 4.498, 21.844], [1.317, 6.245, 23.662], [3.76, 6.248, 23.598], [0.369, 1.303, 17.352], [6.565, 9.748, 23.649], [10.336, 9.814, 19.965], [6.426, 9.319, 16.299], [8.962, 4.503, 21.639], [3.713, 4.501, 21.642], [9.005, 6.246, 23.603], [8.14, 6.131, 16.571], [0.992, 7.991, 21.843], [4.214, 8.414, 15.634], [5.126, 9.748, 22.126], [6.179, 9.41, 18.384], [1.259, 1.278, 14.618], [6.242, 7.998, 21.832], [5.27, 8.971, 13.834], [7.108, 0.468, 14.354], [4.382, 5.989, 12.062], [7.497, 7.645, 15.159], [0.664, 2.686, 15.755], [2.79, 8.393, 14.174], [2.808, 6.774, 16.636], [9.09, 1.989, 15.235], [9.978, 4.18, 17.452], [3.734, 8.088, 12.171], [5.899, 4.583, 13.168], [2.066, 4.25, 15.945], [0.955, 9.689, 15.024], [10.044, 4.333, 15.036], [9.23, 9.44, 15.567], [8.101, 0.323, 16.309], [8.081, 2.145, 13.445], [5.328, 0.926, 18.039], [2.844, 9.753, 10.592], [1.507, 4.97, 19.057], [10.148, 4.662, 11.543], [0.61, 5.92, 16.23]]}, "notes_on_the_results": {"known_limit": "Where our DFT code holds a lanthanide's 4f shell in the core, it uses pslibrary's PAW files with an added f projector. That projector was set by agreement with VASP, so a repeat in VASP isn't wholly independent. "}, "run_times": ["melt and quench of 2 cells with the learned potential PET-MAD, 64 runs (166 atoms): 2,493 to 5,575 s each on 4 vCPUs (AMD EPYC, Intel Xeon).", "r²SCAN relaxation in our DFT code, 127 runs (166 atoms): 112 to 939 s each on 16 vCPUs (AMD EPYC, Intel Xeon).", "HSE06 single point in our DFT code, 4 runs (166 atoms): 434 to 899 s each on 16 vCPUs (AMD EPYC, Intel Xeon)."]}